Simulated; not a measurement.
{"formula": "Ag4V2O7", "space_group": "Pbca", "property": "relaxed structure and ground state", "method": {"name": "PBEsol", "program": "dft", "in_general": "The crystal is relaxed with density functional theory in a plane-wave PAW code, using PBEsol, a GGA functional, with spin. DFT starts from a learned potential's guess (PET-MAD or PET-OMat) where that lies near the starting structure, and from the starting structure too where the guess goes far. A few collinear magnetic orders are tried wherever a moment survives, and the relaxation keeps the starting symmetry unless such an order lowers it. All this is at 0 K, for perfectly ordered crystals, without zero-point energy, spin–orbit coupling, a Hubbard U or long-range dispersion forces."}, "values": {"volume_Å3_per_atom": 14.03, "density_g_per_cm3": 5.87, "formation_energy_eV_per_atom": -1.294, "band_gap_eV": 1.05, "least_direct_gap_eV": 1.05, "magnetic_order": "none"}, "structure": {"cell": {"a": 11.059, "b": 14.171, "c": 18.625}, "sites": [["Ag", "8c", -0.0148, 0.1971, 0.0914], ["Ag", "8c", -0.0095, 0.5837, 0.9168], ["Ag", "8c", -0.0214, 0.122, 0.4297], ["Ag", "8c", -0.0016, 0.1172, 0.91], ["Ag", "8c", 0.2246, 0.0438, 0.6911], ["Ag", "8c", 0.2694, 0.0947, 0.3516], ["Ag", "8c", 0.2264, 0.1219, 0.8409], ["Ag", "8c", 0.2176, 0.2064, 0.1691], ["V", "8c", 0.0215, 0.7013, 0.7413], ["V", "8c", 0.0167, 0.0751, 0.2495], ["V", "8c", 0.2248, 0.0594, 1.0091], ["V", "8c", 0.2513, 0.6703, 0.5063], ["O", "8c", 0.0252, 0.0146, 0.697], ["O", "8c", 0.0438, 0.6802, 0.209], ["O", "8c", 0.0406, 0.5613, 0.3347], ["O", "8c", 0.0812, 0.7972, 0.3245], ["O", "8c", 0.1039, 0.6289, 0.6856], ["O", "8c", 0.1439, 0.748, -0.0005], ["O", "8c", 0.1014, 0.1307, 0.0051], ["O", "8c", 0.1324, 0.184, 0.7547], ["O", "8c", 0.2016, 0.5788, 0.0885], ["O", "8c", 0.1569, 0.1697, 0.4308], ["O", "8c", 0.1722, 0.559, 0.515], ["O", "8c", 0.1718, 0.0851, 0.2437], ["O", "8c", 0.1667, 0.1858, 0.5833], ["O", "8c", 0.1881, 0.5612, 0.9323]], "relaxed_in": "PBEsol", "starting_structure": "a measured one from the Crystallography Open Database", "before_relaxation": {"space_group": "Pbca", "cell": {"a": 10.89, "b": 13.925, "c": 18.82}, "sites": [["Ag", "8c", 0.0009, 0.1409, 0.0898], ["Ag", "8c", 0.0018, 0.6235, 0.9165], ["Ag", "8c", 0.0091, 0.1146, 0.4176], ["Ag", "8c", 0.009, 0.1303, 0.9141], ["Ag", "8c", 0.2228, 0.1011, 0.6733], ["Ag", "8c", 0.2485, 0.1221, 0.3294], ["Ag", "8c", 0.2493, 0.1295, 0.8355], ["Ag", "8c", 0.2488, 0.1576, 0.161], ["V", "8c", 0.0142, 0.7493, 0.743], ["V", "8c", 0.0174, 0.0166, 0.2421], ["V", "8c", 0.2451, 0.0032, 0.9981], ["V", "8c", 0.2446, 0.7291, 0.5012], ["O", "8c", 0.01, 0.0818, 0.7089], ["O", "8c", 0.032, 0.622, 0.2105], ["O", "8c", 0.065, 0.5067, 0.3347], ["O", "8c", 0.085, 0.74, 0.324], ["O", "8c", 0.095, 0.6945, 0.6786], ["O", "8c", 0.127, 0.6926, 0.0009], ["O", "8c", 0.132, 0.0846, 0.0049], ["O", "8c", 0.144, 0.2381, 0.7584], ["O", "8c", 0.159, 0.5031, 0.0694], ["O", "8c", 0.168, 0.232, 0.4251], ["O", "8c", 0.168, 0.6114, 0.5003], ["O", "8c", 0.172, 0.0289, 0.2271], ["O", "8c", 0.172, 0.2333, 0.5783], ["O", "8c", 0.179, 0.5078, 0.9175]]}}, "measured": ["The calculation began from the structure of COD 1007100 (Masse et al., Acta Crystallographica C (39,1983-), 1983)."], "notes_on_the_results": {"notes": ["Relaxed Ag₄V₂O₇: space group Pbca, 208 atoms in the primitive cell, 14.03 Å³ per atom, 5.87 g/cm³", "Neighbours: Ag1 has 5 O at 2.24 to 2.61 Å and 3 Ag (1 at 2.95, 1 at 2.99 and 1 at 3.12 Å) [distorted AgO₅ trigonal bipyramid]. Ag2 has 4 O at 2.23 to 2.61 Å and 4 Ag (2 at 2.93, 1 at 3.12 and 1 at 3.17 Å). Ag3 has 4 O (2 at 2.08 to 2.11 and 2 at 2.60 to 2.72 Å, the nearest two 171° apart) and 2 Ag at 2.93 Å [AgO₄, all to one side, with angles of 78 to 171°; 1 more O at 3.05 Å]. Ag4 has 5 O (2 at 2.11 to 2.12, 1 at 2.49 and 2 at 2.93 to 3.00 Å, the nearest two 170° apart) and 1 Ag at 2.83 Å [1 more O at 3.38 Å]. Ag5 has 6 O (5 at 2.25 to 2.60 and 1 at 2.91 Å) and 2 Ag at 3.00 and 3.17 Å [1 more O at 3.48 Å]. Ag6 has 4 O (3 at 2.18 to 2.29 and 1 at 2.82 Å), 2 Ag at 2.99 and 3.08 Å and 1 V at 3.08 Å [AgO₄, with angles of 81 to 138°; 1 more O at 3.15 Å]. Ag7 has 3 O (1 at 2.10, 1 at 2.13 and 1 at 2.44 Å, the nearest two 176° apart) and 3 Ag (1 at 2.83, 1 at 3.00 and 1 at 3.08 Å). Ag8 has 5 O at 2.27 to 2.77 Å and 1 Ag at 2.95 Å [1 more O at 3.07 Å]. V1, V2, V3 and V4 have 4 O at 1.66 to 1.81 Å [VO₄ tetrahedron, angles 104 to 118°]. O1, O5, O7 and O10 have 1 V at 1.68 to 1.73 Å and 2 Ag at 2.08 to 2.34 Å. O2 has 2 V at 1.80 and 1.81 Å (125° apart) and 2 Ag at 2.72 and 2.77 Å. O3 and O6 have 1 V at 1.66 to 1.70 Å and 3 Ag (2 at 2.18 to 2.60 and 1 at 2.93 to 3.00 Å). O4 and O12 have 1 V at 1.68 to 1.72 Å and 3 Ag at 2.24 to 2.61 Å. O8 and O9 have 1 V at 1.71 to 1.72 Å and 3 Ag (1 at 2.10 to 2.11 and 2 at 2.42 to 2.60 Å). O11 has 2 V at 1.78 and 1.81 Å (131° apart) and 1 Ag at 2.49 Å. O13 has 1 V at 1.71 Å and 4 Ag (2 at 2.26 to 2.28 and 2 at 2.61 to 2.91 Å). O14 has 1 V at 1.73 Å and 3 Ag (1 at 2.13, 1 at 2.23 and 1 at 2.82 Å). The shortest Ag–V distance is 3.07 Å and V–V 3.20 Å.", "DFT ends in this structure from the starting structure. From a learned potential's guess it ends with 112 of the 208 atoms over 0.15 Å from their places here, by up to 0.81 Å for Ag. That is 51 meV lower for all 208 atoms together.", "Formation energy: −1.294 eV per atom, from fcc Ag (space group Fm-3m), bcc V (space group Im-3m) and O₂ molecules.", "Magnetism: no moments. No lower state came from starting with parallel or opposed spins.", "Band gap (PBEsol): 1.05 eV, direct, at Γ."]}, "run_times": {"this_calculation": ["The learned potential PET-OMat, first guess at the structure, which DFT may not use (208 atoms): 1.9 min on 4 vCPUs (AMD EPYC).", "PBEsol single point, 11 runs (208 atoms): from 69 s (4 k-points, light settings) to 3.7 min (18 k-points) on 16 vCPUs, summing to 27 min.", "PBEsol relaxation, 4 runs (208 atoms): from 2.0 min (8 k-points, 2 steps) to 7.9 min (4 k-points, 12 steps) on 16 vCPUs (AMD EPYC), summing to 18 min.", "PBEsol single point with band energies, 3 runs (208 atoms, 4 k-points): from 1.9 min (bands at 8 k-points) to 3.0 min (bands at 20 k-points) on 16 vCPUs, summing to 7.3 min.", "Together these used 14 vCPU-hours."]}}